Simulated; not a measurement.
{"title": "Ligand exchange on a hydrogen-ended face, on Si(100)-(2×1), with one H on each dimer atom: Mn(iPr-amd)₂ binds at Si–H and loses iPr-amd as HiPr-amd", "sort": "ligand exchange on a hydrogen-ended face", "process": "Steps of this sort occur in a precursor's half-cycle of atomic layer deposition. These molecules and this surface are one of many combinations that were calculated for comparison, and need not be a working process.", "equation": "Si–H* + Mn(iPr-amd)₂ → Si–Mn(iPr-amd)* + HiPr-amd", "notation": "A star marks what is bound to the surface. iPr-amd is N,N'-diisopropylacetamidinato.", "surface": "Si(100)-(2×1), with one H on each dimer atom", "molecules": ["Mn(iPr-amd)₂, bis(N,N'-diisopropylacetamidinato)manganese", "HiPr-amd, N,N'-diisopropylacetamidine"], "series": [{"series": "on several surfaces: Mn(iPr-amd)₂ binds at X–H and loses iPr-amd as HiPr-amd", "what_changes": "the surface", "here": "Si(100)-(2×1), with one H on each dimer atom"}, {"series": "on Si(100)-(2×1), with one H on each dimer atom: M(iPr-amd)₂ binds at Si–H and loses iPr-amd as HiPr-amd", "what_changes": "the central atom M", "here": "Mn"}, {"series": "on Si(100)-(2×1), with one H on each dimer atom: MnL₂ binds at Si–H and loses L as HL", "what_changes": "the ligand L", "here": "iPr-amd"}], "method": {"slab": "The slab was cut from the bulk crystal, with 7 atomic layers and an H-capped back. The lowest 2 layers and their H are held. The cell has r²SCAN+rVV10's own lattice constants. This is the flat monohydride, whereas a wafer that was last cleaned in HF is rougher and richer in H. For this record DFT relaxed all but the 32 held atoms of the slab's 80 (Si₅₆H₂₄), in a periodic cell of 10.87 by 10.87 Å at 90° (1.18 nm²) that is 32.5 Å high.", "dft": "Plane-wave PAW DFT in our DFT code, with a cutoff of 510 eV (around which the plane waves fade out), a 2×2 mesh of k-points shifted from Γ by 0.5 and 0.5 of a step, Gaussian smearing of 0.01 eV and a dipole correction. Each gas is one molecule in a box, at the same cutoff. Structures were converged on r²SCAN+rVV10's own forces, to 0.03 eV/Å unless a doubt says otherwise, by our optimiser, in which a learned potential only chooses the next point. Each energy is then a single point with a search for lower electronic states, magnetic ones included. The values in HSE06-D3(BJ), rev-vdW-DF2 and RPBE are such single points on r²SCAN+rVV10's structures, and not those methods' own minima or saddles. RPBE has no dispersion term, so can put a state that dispersion binds, as it does a large adsorbed molecule, far too high.", "search": "Paths were searched with the potential PET-MAD (PET-MAD-S 1.6, learned from r²SCAN without spin), with D3(BJ) added. From 2 choices of reacting atoms it relaxed 224 poses with the bonds half made, tried to climb from 32 of them to saddles, and drove the bonds from 20 other starts, and found 40 paths, repeats included. A second learned potential made 175 further searches for saddles and relaxed 200 poses of the adsorbed gas. The path that is given began as the second potential's proposal. 4 of the lowest paths were then tried in DFT. The record gives one that runs downhill from the gas if there is one, and otherwise the lowest, preferring those without side reactions. Each saddle has a negative curvature in DFT, and was followed down on both sides. A lower path, or another reaction altogether, may exist. Any barrier between the gas and the path's start wasn't searched for in DFT. For the adsorbed gas, DFT also began from a like step's form, with this step's elements put in and relaxed on a learned potential.", "zero_point_terms": "They are harmonic, from the vibrations of 16 atoms at and around the reacting bonds, with all the others held. Each is for r²SCAN+rVV10's own states, and needn't suit a method whose value is between others. None is given for a value whose free molecule isn't wholly among those atoms."}, "known_errors": ["This sort of step hasn't been checked against measurements. Where 17 of our saddles' energies from the gas were set against experiments, mostly for small molecules on silicon and metals, r²SCAN+rVV10 was off by 0.38 eV on average (70% of their mean size), and too low in 16. On the same structures the error was 0.30 eV (55%) in rev-vdW-DF2, 0.28 eV (51%) in RPBE.", "In 97 random steps of this kind, searched with one potential, a second search with twice the tries found a path more than 0.1 eV lower, or one with no barrier, in 16, where barriers averaged 0.9 eV. Three slower ones hadn't ended, and neither search can find a mechanism that wasn't among its routes.", "On our structures, mostly of non-metals, VASP's single points repeated 133 of r²SCAN+rVV10's barriers to 0.008 eV on average (1% of their mean size), and 159 reaction energies to 0.012 eV (1%). A finer k-mesh moved such values by under 0.01 eV on average (under 1%), and by 0.17 eV at most.", "Energies are electronic ones, extrapolated to no smearing, with no zero-point, thermal or entropy terms and no spin–orbit coupling. They hold for this slab and coverage, and the slab's size wasn't varied for this case."], "doubts": ["Some of these results are doubtful; see the notes after them."], "reacting_bonds": {"site_and_mechanism": "at a SiH bonded to three Si, with that group's own hydrogen", "bonds_to_form": ["H79–N112", "Mn81–Si55"], "bonds_to_break": ["Si55–H79"], "bonds_free_to_break_or_stay": ["Mn81–N112", "Mn81–N115"]}, "outcome": "One saddle was found on the path. The path's largest rise is from the path's end to the products apart.", "values": [{"quantity": "barrier", "definition": "The energy of the saddle less that of the adsorbed complex. The path itself starts 0.06 eV above the latter, and no barrier between those two was calculated.", "eV": {"r²SCAN+rVV10": 0.56, "HSE06-D3(BJ)": 0.61, "rev-vdW-DF2": 0.6, "RPBE": 1.62}, "agreement": "The slab's 3 methods with dispersion span 0.05 eV, or 9% of r²SCAN+rVV10's value.", "zero_point_term_to_add_eV": {"r²SCAN+rVV10": -0.06}}, {"quantity": "saddle's energy from the gas", "definition": "The energy of the saddle less that of the reactants apart. It's negative where the saddle lies below the gas's level.", "eV": {"r²SCAN+rVV10": -0.32, "HSE06-D3(BJ)": -0.49, "rev-vdW-DF2": -0.26, "RPBE": 2.68}, "agreement": "The slab's 3 methods with dispersion agree on the sign, and span 0.23 eV, or 72% of r²SCAN+rVV10's value. RPBE, without dispersion, has the opposite sign to r²SCAN+rVV10."}, {"quantity": "reverse barrier", "definition": "The energy of the saddle less that of the path's end.", "eV": {"r²SCAN+rVV10": 0.81, "HSE06-D3(BJ)": 0.91, "rev-vdW-DF2": 0.76, "RPBE": 0.99}, "agreement": "The slab's 3 methods with dispersion span 0.15 eV, or 19% of r²SCAN+rVV10's value.", "zero_point_term_to_add_eV": {"r²SCAN+rVV10": -0.2}}, {"quantity": "largest rise", "definition": "Each method's own largest rise from one state to a later one, between the reactants and the products, among the states that it calculated. In r²SCAN+rVV10 it's from the path's end to the products apart.", "eV": {"r²SCAN+rVV10": 1.61, "HSE06-D3(BJ)": 1.66, "rev-vdW-DF2": 1.48, "RPBE": 2.68}, "agreement": "The slab's 3 methods with dispersion span 0.18 eV, or 11% of r²SCAN+rVV10's value."}, {"quantity": "adsorption energy", "definition": "The energy of the adsorbed complex less that of the reactants apart. It's negative where the gas binds, before it reacts. Only places near the reacting sites were searched.", "eV": {"r²SCAN+rVV10": -0.88, "HSE06-D3(BJ)": -1.1, "rev-vdW-DF2": -0.86, "RPBE": 1.06}, "agreement": "The slab's 3 methods with dispersion agree on the sign, and span 0.24 eV, or 27% of r²SCAN+rVV10's value. RPBE, without dispersion, has the opposite sign to r²SCAN+rVV10."}, {"quantity": "reaction energy", "definition": "The energy of the products apart less that of the reactants apart. It's negative where the step releases energy. The surface after was relaxed from this path's end, and may not be in its lowest form.", "eV": {"r²SCAN+rVV10": 0.48, "HSE06-D3(BJ)": 0.27, "rev-vdW-DF2": 0.46, "RPBE": 0.92}, "agreement": "The slab's 3 methods with dispersion agree on the sign, and span 0.21 eV, or 44% of r²SCAN+rVV10's value. RPBE, without dispersion, has the same sign as r²SCAN+rVV10."}, {"quantity": "reaction energy to the lowest product found", "definition": "The same equation's energy, to the lowest product of a separate search over sites and conformers, which a learned potential proposed and DFT relaxed. No path to that product was calculated. This case's series take this value. Its route or site, before it relaxed: at a SiH bonded to three Si, with that group's own hydrogen. In it Si55 is bonded to Si47, Si42, Si54 and Mn81; Mn81 is bonded to N88, N85 and Si55.", "eV": {"r²SCAN+rVV10": 0.3, "HSE06-D3(BJ)": 0.04, "rev-vdW-DF2": 0.26, "RPBE": 0.51}, "agreement": "The slab's 3 methods with dispersion agree on the sign, and span 0.26 eV, or 87% of r²SCAN+rVV10's value. RPBE, without dispersion, has the same sign as r²SCAN+rVV10."}, {"quantity": "reaction energy before anything leaves", "definition": "The energy of the path's end less that of the reactants apart.", "eV": {"r²SCAN+rVV10": -1.13, "HSE06-D3(BJ)": -1.4, "rev-vdW-DF2": -1.02, "RPBE": 1.7}, "agreement": "The slab's 3 methods with dispersion agree on the sign, and span 0.38 eV, or 34% of r²SCAN+rVV10's value. RPBE, without dispersion, has the opposite sign to r²SCAN+rVV10."}, {"quantity": "desorption energy of what leaves", "definition": "The energy of the products apart less that of the path's end. It includes the surface's relaxation afterwards, and no barrier to it was searched for.", "eV": {"r²SCAN+rVV10": 1.61, "HSE06-D3(BJ)": 1.66, "rev-vdW-DF2": 1.48, "RPBE": -0.78}, "agreement": "The slab's 3 methods with dispersion agree on the sign, and span 0.18 eV, or 11% of r²SCAN+rVV10's value. RPBE, without dispersion, has the opposite sign to r²SCAN+rVV10."}], "rate_constants": {"about": "log₁₀ of rates in s⁻¹ over one saddle at one site, by harmonic transition-state theory. Each takes its method's energies, and r²SCAN+rVV10's quantum vibrations of the atoms that the zero-point terms cover, with those under 50 cm⁻¹ raised to that. The spread is that of the methods with dispersion. It isn't the whole error, since tunnelling, other paths, anharmonic motion and the other atoms' entropy are left out. None is given where a barrier is too low for the theory, or from a molecule that the method binds by under 3kT. They haven't been checked against measurements, and aren't rates of growth or etching.", "tables": [{"of": "From the adsorbed complex over the saddle. The molecule can desorb instead, so this doesn't rank gases by how readily they react. The products lie above this saddle, so the whole step can be far slower.", "rates": [{"celsius": 100, "log10_per_second": {"r²SCAN+rVV10": 5.8, "HSE06-D3(BJ)": 5.1, "rev-vdW-DF2": 5.3, "RPBE": null}, "spread_in_decades": 0.7}, {"celsius": 200, "log10_per_second": {"r²SCAN+rVV10": 7.3, "HSE06-D3(BJ)": 6.8, "rev-vdW-DF2": 6.9, "RPBE": null}, "spread_in_decades": 0.5}, {"celsius": 300, "log10_per_second": {"r²SCAN+rVV10": 8.3, "HSE06-D3(BJ)": 7.8, "rev-vdW-DF2": 7.9, "RPBE": null}, "spread_in_decades": 0.5}, {"celsius": 400, "log10_per_second": {"r²SCAN+rVV10": 8.9, "HSE06-D3(BJ)": 8.6, "rev-vdW-DF2": 8.6, "RPBE": null}, "spread_in_decades": 0.3}]}, {"of": "Backwards from the path's end over the saddle. The molecule can desorb instead, so this doesn't rank gases by how readily they react.", "rates": [{"celsius": 100, "log10_per_second": {"r²SCAN+rVV10": 4.5, "HSE06-D3(BJ)": 3.2, "rev-vdW-DF2": 5.2, "RPBE": null}, "spread_in_decades": 2.0}, {"celsius": 200, "log10_per_second": {"r²SCAN+rVV10": 6.3, "HSE06-D3(BJ)": 5.3, "rev-vdW-DF2": 6.8, "RPBE": null}, "spread_in_decades": 1.5}, {"celsius": 300, "log10_per_second": {"r²SCAN+rVV10": 7.5, "HSE06-D3(BJ)": 6.7, "rev-vdW-DF2": 8.0, "RPBE": null}, "spread_in_decades": 1.3}, {"celsius": 400, "log10_per_second": {"r²SCAN+rVV10": 8.4, "HSE06-D3(BJ)": 7.7, "rev-vdW-DF2": 8.8, "RPBE": null}, "spread_in_decades": 1.1}]}]}, "notes": ["HSE06-D3(BJ)'s values are less sure, since the program warned of the path's end (dispersion reference change)."], "states": {"about": "All of these are r²SCAN+rVV10's, unless a key names another method. An atom's number is its place in the cell, and a bonded neighbour is any atom within about 1.3 times the sum of the covalent radii, which at a saddle can be a mere contact. Energies count from the surface before the step, with any arriving gas far away. An imaginary wavenumber is from DFT's curvature along a direction that the optimiser's model gave, so its size is a lower limit. Stiff vibrations are the harmonic ones above 1300 cm⁻¹, of the atoms around the reacting bonds alone. Bader's charges are left out where their basins were doubtful, and on a slab with covalent bonds between like atoms, where their signs can mislead. Löwdin's are on another scale, and are too positive by the electrons that their orbitals miss, as their mean shows. Atoms' moments are Hirshfeld's. A slab's gap and edges are those of the whole thin slab at its k-points, surface states and underside included, so they aren't the material's own. Those points omit Γ, so they can overstate even the slab's gap, and serve only to compare states. Where a molecule has no bound empty level, its LUMO is a state of its box. The dipole is the whole cell's, and is positive where its positive end is on top.", "in_order": [{"state": "the surface before the step", "is": "a minimum", "lengths_Å": {"Si55–H79": 1.49}, "stiff_vibrations_per_cm": [2154, 2161], "bonded_neighbours_Å": {"Si55": "H79 1.49, Si42 2.36, Si47 2.36, Si54 2.41", "H79": "Si55 1.49"}, "loewdin_charges_e": {"Si55": 0.15, "H79": -0.04, "mean of all atoms": 0.04}, "gap_eV": {"r²SCAN+rVV10": 1.69, "HSE06-D3(BJ)": 2.12}, "band_edges_from_the_vacuum_eV": {"r²SCAN+rVV10": {"highest_filled": -5.24, "lowest_empty": -3.56}, "HSE06-D3(BJ)": {"highest_filled": -5.49, "lowest_empty": -3.37}}, "dipole_e_Å": 0.04}, {"state": "the arriving gas", "is": "a molecule of MnC₁₆H₃₄N₄", "lengths_Å": {"Mn81–N112": 2.09, "Mn81–N115": 2.09}, "stiff_vibrations_per_cm": [1322, 1335, 1466, 1492, 2944, 2965], "bonded_neighbours_Å": {"Mn81": "N112 2.09, N88 2.09, N85 2.09, N115 2.09", "N112": "C113 1.33, C110 1.45, Mn81 2.09", "N115": "C113 1.33, C116 1.45, Mn81 2.09"}, "loewdin_charges_e": {"Mn81": 1.26, "N112": -0.48, "N115": -0.48, "mean of all atoms": 0.04}, "moments_muB": {"molecule": 5.0, "Mn81": 4.55}, "homo_lumo_gap_eV": {"r²SCAN+rVV10": 3.2, "HSE06-D3(BJ)": 4.22}}, {"state": "the adsorbed complex", "is": "a minimum off the path, the lowest that was found with the gas whole, which may lie at another site", "energy_eV": -0.88, "lengths_Å": {"Mn81–N112": 2.13, "Mn81–N115": 2.11, "N85–H75": 2.59, "N112–H79": 2.59}, "stiff_vibrations_per_cm": [1323, 1336, 1445, 1481, 2143, 2193, 2917, 2961], "bonded_neighbours_Å": {"H75": "Si51 1.49", "H79": "Si55 1.49", "Mn81": "N115 2.11, N88 2.11, N85 2.13, N112 2.13", "N85": "C86 1.34, C83 1.45, Mn81 2.13", "N112": "C113 1.34, C110 1.45, Mn81 2.13", "N115": "C113 1.33, C116 1.45, Mn81 2.11"}, "loewdin_charges_e": {"H75": -0.05, "H79": -0.05, "Mn81": 1.27, "N85": -0.49, "N112": -0.49, "N115": -0.48, "mean of all atoms": 0.03}, "moments_muB": {"cell": 5.0, "Mn81": 4.58}, "gap_eV": {"r²SCAN+rVV10": 0.6, "HSE06-D3(BJ)": 1.78}, "dipole_e_Å": 0.2}, {"state": "the path's start", "is": "a minimum", "energy_eV": -0.82, "lengths_Å": {"H79–N112": 2.7, "Mn81–Si55": 3.46, "Si55–H79": 1.49, "Mn81–N112": 2.24, "Mn81–N115": 2.11}, "stiff_vibrations_per_cm": [1336, 1342, 1445, 1483, 2153, 2171, 2975, 2985], "bonded_neighbours_Å": {"Si55": "H79 1.49, Si47 2.35, Si42 2.35, Si54 2.40", "H79": "Si55 1.49", "Mn81": "N115 2.11, N88 2.11, N85 2.24, N112 2.24", "N112": "C113 1.33, C110 1.45, Mn81 2.24", "N115": "C113 1.34, C116 1.45, Mn81 2.11"}, "loewdin_charges_e": {"Si55": 0.14, "H79": -0.07, "Mn81": 1.28, "N112": -0.47, "N115": -0.49, "mean of all atoms": 0.03}, "moments_muB": {"cell": 5.0, "Mn81": 4.58}, "gap_eV": {"r²SCAN+rVV10": 0.53, "HSE06-D3(BJ)": 1.67}, "dipole_e_Å": 0.18}, {"state": "the saddle", "is": "a saddle", "energy_eV": -0.32, "lengths_Å": {"H79–N112": 1.55, "Mn81–Si55": 2.97, "Si55–H79": 1.72, "Mn81–N112": 2.76, "Mn81–N115": 2.03}, "angles_deg": {"Si55–H79–N112": 165, "Mn81–N112–H79": 55, "H79–Si55–Mn81": 50, "N112–Mn81–Si55": 69, "N115–Mn81–Si55": 102}, "imaginary_wavenumber_per_cm": 957, "stiff_vibrations_per_cm": [1301, 1343, 1352, 1429, 1510, 2073, 3004, 3016], "bonded_neighbours_Å": {"Si55": "H79 1.72, Si42 2.38, Si47 2.40, Si54 2.41", "H79": "Si55 1.72", "Mn81": "N115 2.03, N88 2.10, N85 2.11", "N112": "C113 1.32, C110 1.45", "N115": "C113 1.34, C116 1.46, Mn81 2.03"}, "loewdin_charges_e": {"Si55": -0.1, "H79": 0.07, "Mn81": 1.28, "N112": -0.36, "N115": -0.48, "mean of all atoms": 0.03}, "moments_muB": {"cell": 5.0, "Mn81": 4.45}, "gap_eV": {"r²SCAN+rVV10": 1.44, "HSE06-D3(BJ)": 2.11}, "dipole_e_Å": 0.48}, {"state": "the path's end", "is": "a minimum", "energy_eV": -1.13, "lengths_Å": {"H79–N112": 1.03, "Mn81–Si55": 2.68, "Si55–H79": 2.65, "Mn81–N112": 3.02, "Mn81–N115": 2.13}, "bonded_neighbours_Å": {"Si55": "Si42 2.38, Si47 2.39, Si54 2.42, Mn81 2.68", "H79": "N112 1.03", "Mn81": "N85 2.12, N115 2.13, N88 2.13, Si55 2.68, Si54 2.87", "N112": "H79 1.03, C113 1.34, C110 1.46", "N115": "C113 1.31, C116 1.47, Mn81 2.13"}, "loewdin_charges_e": {"Si55": -0.37, "H79": 0.28, "Mn81": 1.25, "N112": -0.29, "N115": -0.43, "mean of all atoms": 0.03}, "moments_muB": {"cell": 5.0, "Mn81": 4.42}, "gap_eV": {"r²SCAN+rVV10": 1.23, "HSE06-D3(BJ)": 1.81}, "dipole_e_Å": 0.86, "other_bonds_since_the_reactants": "Si54–Mn81 formed"}, {"state": "the surface after the step", "is": "a minimum", "lengths_Å": {"Mn81–Si55": 2.49}, "stiff_vibrations_per_cm": [2170], "bonded_neighbours_Å": {"Si55": "Si42 2.37, Si47 2.38, Si54 2.42, Mn81 2.49", "Mn81": "N88 2.05, N85 2.07, C86 2.44, Si55 2.49"}, "loewdin_charges_e": {"Si55": -0.38, "Mn81": 1.16, "mean of all atoms": 0.04}, "moments_muB": {"cell": 5.0, "Mn81": 4.68}, "gap_eV": {"r²SCAN+rVV10": 1.66, "HSE06-D3(BJ)": 2.1}, "band_edges_from_the_vacuum_eV": {"r²SCAN+rVV10": {"highest_filled": -4.33, "lowest_empty": -2.67}, "HSE06-D3(BJ)": {"highest_filled": -4.59, "lowest_empty": -2.49}}, "dipole_e_Å": 0.64}, {"state": "the leaving gas", "is": "a molecule of C₈H₁₈N₂", "lengths_Å": {"H79–N112": 1.01}, "stiff_vibrations_per_cm": [1349, 1367, 1512, 1670, 2945, 3055, 3606], "bonded_neighbours_Å": {"H79": "N112 1.01", "N112": "H79 1.01, C113 1.37, C110 1.46", "N115": "C113 1.28, C116 1.45"}, "loewdin_charges_e": {"H79": 0.31, "N112": -0.34, "N115": -0.37, "mean of all atoms": 0.04}, "homo_lumo_gap_eV": {"r²SCAN+rVV10": 4.92, "HSE06-D3(BJ)": 5.2}}]}, "structures": {"about": "Positions in Å of the reacting groups and the atoms that hold them, with the vacuum along +z. The slab is periodic in its plane, so two bonded atoms may be printed a cell apart. The minima and saddles are r²SCAN+rVV10's.", "the path's start": "Si42 6.87 9.43 13.74; Si47 9.60 12.16 13.72; Si54 10.35 8.65 14.92; Si55 8.68 10.36 14.92; H79 8.38 10.73 16.33; Mn81 9.45 9.61 18.21; C82 13.13 8.73 19.90; C83 12.98 9.33 18.50; C84 13.28 8.27 17.44; N85 11.66 9.91 18.32; C86 11.44 11.18 18.66; C87 12.56 12.10 19.07; N88 10.16 11.55 18.61; C89 9.76 12.91 18.91; C90 8.48 13.26 18.16; C91 9.55 13.12 20.41; H92 12.92 9.48 20.67; H93 12.43 7.91 20.04; H94 14.14 8.35 20.07; H95 13.75 10.10 18.39; H96 13.32 8.71 16.44; H97 12.52 7.49 17.44; H98 14.25 7.79 17.64; H99 12.20 13.08 19.38; H100 13.26 12.24 18.24; H101 13.13 11.67 19.89; H102 10.52 13.62 18.57; H103 8.21 14.30 18.32; H104 7.66 12.63 18.51; H105 8.60 13.10 17.09; H106 9.22 14.14 20.63; H107 10.47 12.92 20.97; H108 8.79 12.42 20.77; C109 5.67 10.89 17.30; C110 5.91 9.87 18.41; C111 5.73 10.51 19.79; N112 7.23 9.27 18.29; C113 7.47 8.04 18.72; C114 6.40 7.06 19.16; N115 8.76 7.69 18.71; C116 9.19 6.41 19.26; C117 10.43 5.93 18.52; C118 9.48 6.55 20.75; H119 5.66 10.41 16.32; H120 4.71 11.38 17.44; H121 6.45 11.65 17.29; H122 5.13 9.11 18.29; H123 5.85 9.76 20.57; H124 6.49 11.28 19.95; H125 4.75 10.97 19.89; H126 6.31 6.26 18.42; H127 6.66 6.60 20.11; H128 5.43 7.53 19.27; H129 8.41 5.65 19.12; H130 10.77 4.97 18.92; H131 10.24 5.81 17.45; H132 11.24 6.65 18.65; H133 10.25 7.31 20.91; H134 9.84 5.60 21.18; H135 8.59 6.86 21.30", "the saddle": "Si42 6.92 9.43 13.73; Si47 9.55 12.12 13.83; Si54 10.37 8.66 14.86; Si55 8.64 10.31 15.12; H79 7.99 10.13 16.70; Mn81 9.97 9.56 17.67; C82 13.33 8.60 19.88; C83 13.27 9.26 18.50; C84 13.60 8.26 17.41; N85 11.97 9.86 18.27; C86 11.70 11.11 18.61; C87 12.74 12.03 19.19; N88 10.45 11.49 18.35; C89 9.92 12.77 18.77; C90 8.67 13.09 17.96; C91 9.58 12.76 20.26; H92 13.04 9.29 20.67; H93 12.65 7.74 19.91; H94 14.34 8.23 20.09; H95 14.04 10.05 18.47; H96 13.71 8.74 16.44; H97 12.82 7.50 17.32; H98 14.53 7.73 17.63; H99 12.33 12.99 19.49; H100 13.52 12.21 18.44; H101 13.22 11.57 20.06; H102 10.65 13.56 18.58; H103 8.23 14.04 18.28; H104 7.94 12.30 18.10; H105 8.90 13.16 16.89; H106 9.17 13.72 20.58; H107 10.46 12.54 20.87; H108 8.84 11.98 20.46; C109 5.59 11.18 17.00; C110 5.89 10.20 18.12; C111 5.76 10.87 19.49; N112 7.22 9.64 17.95; C113 7.52 8.44 18.42; C114 6.48 7.52 19.02; N115 8.79 8.03 18.31; C116 9.19 6.74 18.87; C117 10.37 6.15 18.11; C118 9.55 6.89 20.35; H119 5.52 10.66 16.04; H120 4.64 11.68 17.18; H121 6.36 11.95 16.92; H122 5.14 9.41 18.05; H123 5.97 10.16 20.29; H124 6.47 11.70 19.58; H125 4.76 11.27 19.64; H126 6.27 6.70 18.33; H127 6.84 7.07 19.95; H128 5.55 8.03 19.24; H129 8.36 6.02 18.78; H130 10.64 5.18 18.52; H131 10.14 6.03 17.05; H132 11.23 6.81 18.21; H133 10.38 7.59 20.45; H134 9.86 5.94 20.78; H135 8.72 7.29 20.94", "the path's end": "Si42 6.94 9.46 13.79; Si47 9.55 12.10 13.78; Si54 10.33 8.69 14.82; Si55 8.64 10.39 15.18; H79 7.42 10.12 17.51; Mn81 9.77 9.61 17.48; C82 13.18 8.59 19.87; C83 13.04 9.29 18.51; C84 13.41 8.32 17.39; N85 11.70 9.83 18.32; C86 11.41 11.07 18.73; C87 12.44 11.98 19.34; N88 10.16 11.44 18.50; C89 9.66 12.76 18.85; C90 8.49 13.14 17.95; C91 9.24 12.80 20.32; H92 12.88 9.25 20.69; H93 12.55 7.70 19.91; H94 14.21 8.27 20.04; H95 13.76 10.11 18.48; H96 13.38 8.81 16.42; H97 12.74 7.46 17.36; H98 14.42 7.93 17.54; H99 12.00 12.87 19.77; H100 13.16 12.29 18.57; H101 13.01 11.46 20.12; H102 10.45 13.51 18.68; H103 8.12 14.14 18.21; H104 7.68 12.43 18.09; H105 8.78 13.13 16.90; H106 8.87 13.80 20.59; H107 10.07 12.56 20.98; H108 8.45 12.07 20.49; C109 5.18 11.06 17.23; C110 5.53 10.25 18.47; C111 5.48 11.10 19.73; N112 6.85 9.68 18.25; C113 7.32 8.52 18.75; C114 6.35 7.70 19.55; N115 8.55 8.17 18.47; C116 9.07 6.92 19.05; C117 10.22 6.38 18.23; C118 9.52 7.17 20.49; H119 5.03 10.42 16.37; H120 4.27 11.64 17.40; H121 5.98 11.77 17.00; H122 4.82 9.43 18.56; H123 5.83 10.55 20.61; H124 6.11 11.99 19.63; H125 4.46 11.43 19.92; H126 5.61 7.27 18.87; H127 6.83 6.90 20.10; H128 5.81 8.33 20.26; H129 8.28 6.15 19.04; H130 10.57 5.43 18.65; H131 9.93 6.20 17.19; H132 11.05 7.08 18.24; H133 10.28 7.95 20.50; H134 9.95 6.26 20.93; H135 8.70 7.49 21.13"}, "notes_on_the_results": {"doubts": ["In the saddle the molecule comes within 2.1 Å of its periodic image, so the values are those of a crowded layer."]}, "run_times": ["search for the step's paths with the learned potential PET-MAD and D3(BJ) (135 atoms): 6,722 s on 16 vCPUs (AMD EPYC).", "first guesses at the step's saddles with the learned potential PET-MAD and D3(BJ) (135 atoms): 760 s on 16 vCPUs (AMD EPYC).", "searches for saddles and their ends with a learned potential, and not DFT, 3 runs (135 atoms): 35 to 236 s each on one shared H100.", "turning groups about their bonds, with no energies: 4 s on 4 vCPUs (AMD EPYC).", "relaxations with a learned potential, and not DFT, 2 runs (107 to 135 atoms): 15 to 30 s each on one shared H100.", "checks of the proposed structures with the learned potential PET-MAD and D3(BJ), 2 runs (135 atoms): 227 to 527 s each on 8 vCPUs (Intel Xeon).", "r²SCAN+rVV10 relaxation in our DFT code, with the learned potential PET-MAD choosing the steps, 13 runs (80 to 135 atoms): 45 to 1,884 s each on 16 vCPUs (AMD EPYC, AMD EPYC 9755, Intel Xeon).", "r²SCAN+rVV10 single point in our DFT code, with a search for lower electronic states, 16 runs (80 to 135 atoms): 51 to 723 s each on 16 vCPUs (AMD EPYC, AMD EPYC 9755, Intel Xeon, Intel Xeon 6975P-C, Intel Xeon Platinum 8259CL).", "r²SCAN+rVV10 relaxation of a molecule in our DFT code, with the learned potential PET-MAD choosing the steps (55 atoms): 341 s on 16 vCPUs (Intel Xeon).", "r²SCAN+rVV10 single point of a molecule in our DFT code, with a search for lower electronic states (55 atoms): 147 s on 16 vCPUs (AMD EPYC 9755).", "r²SCAN+rVV10 search for saddles and their ends in our DFT code, with the learned potential PET-MAD choosing the steps (135 atoms): 2,930 s on 16 vCPUs (AMD EPYC).", "search for the lowest product with the learned potential PET-MAD and D3(BJ) (135 atoms): 948 s on 16 vCPUs (AMD EPYC).", "r²SCAN+rVV10 relaxation of a molecule in our DFT code, with the learned potential PET-MAD choosing the steps, 2 runs (28 atoms): 58 to 282 s each on 8 vCPUs (AMD EPYC, Intel Xeon).", "r²SCAN+rVV10 single point of a molecule in our DFT code, with a search for lower electronic states, 2 runs (28 atoms): 68 to 73 s each on 8 vCPUs (AMD EPYC, AMD EPYC 9755).", "rev-vdW-DF2 single point in our DFT code, with a search for lower electronic states, 2 runs (80 to 107 atoms): 84 to 228 s each on 16 vCPUs (Intel Xeon, Intel Xeon Platinum 8375C).", "RPBE single point in our DFT code, with a search for lower electronic states, 2 runs (80 to 107 atoms): 48 to 125 s each on 16 vCPUs (AMD EPYC, Intel Xeon 6975P-C).", "HSE06-D3(BJ) single point in our DFT code, with a search for lower electronic states (107 atoms): 21 s on one H100.", "ωB97M-V single point in our DFT code, with a search for lower electronic states (107 atoms): 65 s on one H100.", "rev-vdW-DF2 single point of a molecule in our DFT code, with a search for lower electronic states (55 atoms): 42 s on 16 vCPUs (AMD EPYC).", "RPBE single point of a molecule in our DFT code, with a search for lower electronic states (55 atoms): 47 s on 16 vCPUs (AMD EPYC).", "HSE06-D3(BJ) single point of a molecule in our DFT code, with a search for lower electronic states, 2 runs (28 to 55 atoms): 10 to 16 s each on one H100.", "rev-vdW-DF2 single point of a molecule in our DFT code, with a search for lower electronic states (28 atoms): 43 s on 8 vCPUs (AMD EPYC 9755).", "RPBE single point of a molecule in our DFT code, with a search for lower electronic states (28 atoms): 33 s on 8 vCPUs (Intel Xeon).", "HSE06-D3(BJ) single point in our DFT code, with a search for lower electronic states (80 atoms): 232 s on 16 vCPUs (AMD EPYC).", "rev-vdW-DF2 single points on 5 structures in our DFT code, with a search for lower electronic states (135 atoms): 709 s on 16 vCPUs (Intel Xeon 6975P-C).", "RPBE single points on 5 structures in our DFT code, with a search for lower electronic states (135 atoms): 750 s on 16 vCPUs (AMD EPYC 9755).", "HSE06-D3(BJ) single points on 5 structures in our DFT code, with a search for lower electronic states (135 atoms): 108 s on one H100.", "r²SCAN+rVV10 force constants by finite differences in our DFT code, 7 runs (55 to 135 atoms): 417 to 5,046 s each on 16 vCPUs (AMD EPYC, AMD EPYC 9755, Intel Xeon, Intel Xeon 6975P-C).", "r²SCAN+rVV10 force constants by finite differences in our DFT code (28 atoms): 1,211 s on 8 vCPUs (Intel Xeon).", "search for paths from the adsorbed complex with the learned potential PET-MAD and D3(BJ) (135 atoms): 6,322 s on 8 vCPUs (AMD EPYC 9755)."]}